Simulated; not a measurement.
{"material": "Cmcm CrB(021) on P6₃/mmc Ti₃Al(0001)", "family": "joints between two conductors", "design": {"substrate": "Ti3Al", "film": "CrB", "fit": 1}, "method": "One abrupt interface between two stoichiometric slabs in vacuum, at 0 K, with the film strained to the substrate. Indices are on the axes of each space group's standard setting. Each crystal was relaxed beforehand in r²SCAN+rVV10 in VASP. The learned potential PET-MAD ranked its faces and endings, and with D3 chose the arrangement, and but for magnetic metals and some other magnets set the film's thinning and inner displacements and each slab's far face, which DFT holds as they are. r²SCAN+rVV10 in our DFT code (PAW, 480 eV, dipole correction) relaxed up to 6 Å on each side of the interface, and the same atoms of each slab alone, for up to three pairs of endings. The values are those of the pair with the highest work of separation less the cost of its two cuts, which is the potential's less what the bare slabs gain in DFT.", "check_against_measurements": {"summary": "The works were compared with published values for 30 pairs. The 6 pairs of solid elements, whose values rest on estimated surface energies, were 0.27 J/m² off (root mean square), but the 24 of a metal on a carbide, nitride or boride, mostly measured as liquid drops and then raised by 28% (the median by which the solid metals' calculated surface energies exceed their liquids' measured surface tensions), were 1.3 J/m² too high on average, and their differences hardly beat predicting none (1.15 against 1.26 J/m²). The work functions of 41 faces, nearly all of elements, were 0.31 eV off, and 0.11 eV too low on average. Works between other compounds, and the distance, are unchecked. About a fifth of the library was added after this comparison: most of its magnets, ordered alloys and semimetals, every crystal of over 24 atoms, and those with Pr, Nd or a noble gas.", "properties": {"work of separation": {"bar": "missed, with an error in a change of 1.18 J/m², against a bar of 0.45 and 1.44 for predicting no change", "least_change_taken_as_resolved": "1.45 J/m²"}, "contact potential": {"bar": "missed, with an error in a change of 0.41 eV, against a bar of 0.30 and 0.82 for predicting no change", "least_change_taken_as_resolved": "0.45 eV"}}}, "warnings": ["Nothing tests how far the two crystals would react in time, or whether this interface could be grown. Other faces, endings or oxygen contents can give very different values."], "substrate": {"formula": "Ti3Al", "space_group": "P6_3/mmc", "lattice_lengths_A": [5.74, 5.74, 4.624], "face": "(0001)", "cells_in_the_ending": 1, "outer_planes_before_relaxing": "Ti₃Al, Ti₃Al at 2.3 Å", "on_the_relaxed_bare_face": "each element's outermost atom lies at a depth of 0.0 Å for Al and 0.1 Å for Ti", "bare_work_function_eV": 4.35}, "film": {"formula": "CrB", "space_group": "Cmcm", "lattice_lengths_A": [2.905, 7.79, 2.899], "face": "(021)", "cells_in_the_ending": 1, "outer_planes_before_relaxing": "B, B at 0.6 Å, Cr₂ at 1.4 Å, B at 2.3 Å", "on_the_relaxed_bare_face": "each element's outermost atom lies at a depth of 0.0 Å for B and 1.1 Å for Cr", "note": "The lattice lengths are the unstrained crystal's, and the bare levels the strained film's.", "bare_work_function_eV": 5.36}, "fit": "4 cells of CrB(021) on 2 of Ti₃Al(0001), with [100] along [11-20], in 57.1 Å² and 120 atoms; the film is strained by +2.4% and −1.2% in the plane and −0.1% along its normal", "values": {"work_of_separation_J_per_m2": 7.28, "shortest_distance_across_A": 2.21, "contact_potential_eV": 1.01}, "standard_errors": {}, "definitions": {"work_of_separation_J_per_m2": "The energy to part the interface into two relaxed slabs, with the film still strained.", "shortest_distance_across_A": "The shortest distance between an atom of the substrate and one of the film.", "contact_potential_eV": "The film's work function less the substrate's, on the bare faces that join."}, "search": ["the learned potential PET-MAD, with D3's dispersion, relaxed 48 placings of 3 pairs of endings, and has a work of separation of 7.57 J/m² for this one", "Ti₃Al ends, before relaxing and in one cell of its face, in Ti₃Al, Ti₃Al at 2.3 Å", "CrB ends, before relaxing and in one cell of its face, in B, B at 0.6 Å, Cr₂ at 1.4 Å, B at 2.3 Å"], "other_endings": ["in the same DFT with CrB ending in B, Cr₂ at 0.9 Å, B at 1.8 Å, B at 2.3 Å, which ranks 1.32 J/m² behind: contact potential +1.10 eV and work of separation 5.51 J/m², with a bare work function of 5.44 eV for CrB and B–Al nearest across (its joined cell's furthest atom, of B, moved 0.28 Å)", "in the same DFT with CrB ending in Cr₂, B at 1.0 Å, B at 1.5 Å, Cr₂ at 2.4 Å, which ranks 1.39 J/m² behind: contact potential +0.37 eV and work of separation 5.92 J/m², with a bare work function of 4.72 eV for CrB and Cr–Ti nearest across (its joined cell's furthest atom, of Ti, moved 0.61 Å)"], "bonding": "shortest distance across 2.21 Å (B–Ti, the film's atom first); contacts within 1.17 times their covalent radii and 0.7 Å of both atoms' shortest: B–Ti 38.5 per nm² at 2.21–2.43 Å, B–Al 10.5 per nm² at 2.24–2.36 Å, Cr–Al 7.0 per nm² at 2.68–2.69 Å, Cr–Ti 14.0 per nm² at 2.72–2.89 Å", "structure": {"cell_A": [[5.74, 0.0, 0.0], [0.0, 9.943, 0.0], [0.0, 0.0, 34.56]], "symbols": "Ti Ti Ti Al Ti Ti Ti Al Ti Ti Ti Al Ti Ti Ti Al Ti Ti Ti Al Ti Ti Ti Al Ti Ti Ti Al Ti Ti Ti Al Ti Ti Ti Al Ti Ti Ti Al Cr Cr B B Cr Cr B B Cr Cr B B Cr Cr B B Cr Cr B B Cr Cr B B Cr Cr B B Cr Cr B B Cr Cr B B Cr Cr B B Cr Cr B B Cr Cr B B Cr Cr B B Cr Cr B B Cr Cr B B Cr Cr B B Cr Cr B B Cr Cr B B Cr Cr B B Cr Cr B B", "substrate_atoms": 40, "positions_from_the_learned_potential_A": [[1.52, 0.87, 6.86], [2.87, 3.21, 6.86], [4.21, 0.88, 6.85], [5.74, 3.31, 6.75], [1.42, 4.13, 9.08], [0.0, 1.68, 9.08], [4.33, 4.13, 9.08], [2.87, 1.66, 9.14], [1.46, 0.85, 11.42], [2.87, 3.28, 11.42], [4.28, 0.85, 11.42], [5.74, 3.31, 11.42], [1.55, 4.2, 13.6], [0.24, 1.78, 13.77], [4.4, 4.1, 13.73], [3.02, 1.64, 13.76], [2.14, 0.3, 16.02], [2.19, 3.0, 16.17], [4.99, 0.41, 15.97], [5.02, 3.08, 16.27], [4.39, 5.85, 6.86], [5.74, 8.18, 6.86], [1.34, 5.85, 6.85], [2.87, 8.28, 6.75], [4.29, 9.1, 9.08], [2.87, 6.66, 9.08], [1.46, 9.1, 9.08], [0.0, 6.63, 9.14], [4.34, 5.82, 11.42], [5.74, 8.25, 11.42], [1.41, 5.82, 11.42], [2.87, 8.29, 11.42], [4.21, 9.07, 13.73], [2.63, 6.76, 13.77], [1.32, 9.18, 13.6], [5.59, 6.61, 13.77], [3.65, 5.39, 15.97], [0.7, 7.97, 16.17], [0.75, 5.28, 16.01], [3.61, 8.05, 16.27], [3.6, 9.29, 27.81], [2.16, 1.32, 27.57], [2.16, 7.8, 27.12], [2.16, 9.43, 26.37], [3.6, 0.96, 25.64], [3.6, 8.13, 25.42], [2.16, 9.51, 24.61], [2.16, 1.3, 24.07], [2.16, 7.68, 23.3], [3.6, 9.9, 23.09], [2.16, 1.36, 22.31], [3.6, 8.04, 21.77], [2.16, 9.44, 20.99], [2.16, 6.7, 20.8], [3.6, 8.1, 19.99], [3.59, 9.79, 19.46], [2.15, 1.25, 18.7], [2.16, 8.46, 18.46], [3.6, 9.92, 17.71], [3.59, 1.65, 17.24], [2.16, 4.31, 27.81], [0.73, 6.29, 27.57], [0.73, 2.83, 27.12], [0.73, 4.46, 26.37], [2.16, 5.93, 25.64], [2.16, 3.16, 25.42], [0.73, 4.54, 24.61], [0.73, 6.27, 24.07], [0.73, 2.7, 23.3], [2.16, 4.93, 23.09], [0.73, 6.34, 22.31], [2.16, 3.07, 21.76], [0.73, 4.47, 20.99], [0.73, 1.73, 20.8], [2.16, 3.12, 19.99], [2.16, 4.82, 19.45], [0.74, 6.22, 18.7], [0.73, 3.49, 18.46], [2.19, 4.92, 17.68], [2.18, 6.63, 17.23], [0.73, 9.29, 27.81], [5.03, 1.32, 27.57], [5.03, 7.8, 27.12], [5.03, 9.43, 26.37], [0.73, 0.96, 25.64], [0.73, 8.13, 25.42], [5.03, 9.51, 24.61], [5.03, 1.3, 24.07], [5.03, 7.68, 23.3], [0.73, 9.9, 23.09], [5.03, 1.36, 22.31], [0.73, 8.04, 21.76], [5.03, 9.44, 20.99], [5.04, 6.7, 20.8], [0.73, 8.09, 19.99], [0.73, 9.79, 19.45], [5.03, 1.25, 18.72], [5.03, 8.46, 18.47], [0.7, 9.89, 17.68], [0.71, 1.65, 17.23], [5.03, 4.31, 27.81], [3.6, 6.29, 27.57], [3.6, 2.83, 27.12], [3.6, 4.46, 26.37], [5.04, 5.93, 25.64], [5.03, 3.16, 25.42], [3.6, 4.54, 24.61], [3.6, 6.27, 24.07], [3.6, 2.7, 23.3], [5.03, 4.93, 23.09], [3.6, 6.34, 22.31], [5.03, 3.07, 21.77], [3.6, 4.47, 20.99], [3.6, 1.73, 20.8], [5.04, 3.12, 19.99], [5.04, 4.82, 19.46], [3.6, 6.22, 18.72], [3.6, 3.49, 18.47], [5.03, 4.95, 17.71], [5.04, 6.63, 17.24]], "relaxed_positions_A": [[1.52, 0.87, 6.86], [2.87, 3.21, 6.86], [4.21, 0.88, 6.85], [5.74, 3.31, 6.75], [1.42, 4.13, 9.08], [0.0, 1.68, 9.08], [4.33, 4.13, 9.08], [2.87, 1.66, 9.14], [1.46, 0.85, 11.42], [2.87, 3.28, 11.42], [4.28, 0.85, 11.42], [5.74, 3.31, 11.42], [1.52, 4.2, 13.62], [0.22, 1.76, 13.73], [4.37, 4.08, 13.72], [3.0, 1.63, 13.76], [2.14, 0.32, 16.06], [2.19, 2.99, 16.24], [5.0, 0.41, 16.01], [5.03, 3.08, 16.29], [4.39, 5.85, 6.86], [5.74, 8.18, 6.86], [1.34, 5.85, 6.85], [2.87, 8.28, 6.75], [4.29, 9.1, 9.08], [2.87, 6.66, 9.08], [1.46, 9.1, 9.08], [0.0, 6.63, 9.14], [4.34, 5.82, 11.42], [5.74, 8.25, 11.42], [1.41, 5.82, 11.42], [2.87, 8.29, 11.42], [4.24, 9.05, 13.72], [2.65, 6.73, 13.73], [1.35, 9.18, 13.62], [5.61, 6.6, 13.76], [3.63, 5.38, 16.01], [0.7, 7.97, 16.24], [0.75, 5.29, 16.06], [3.6, 8.06, 16.29], [3.6, 9.29, 27.87], [2.16, 1.32, 27.64], [2.16, 7.8, 27.18], [2.16, 9.43, 26.43], [3.6, 0.96, 25.71], [3.6, 8.13, 25.48], [2.16, 9.52, 24.68], [2.16, 1.3, 24.14], [2.16, 7.68, 23.37], [3.6, 9.9, 23.16], [2.16, 1.37, 22.38], [3.6, 8.05, 21.82], [2.16, 9.45, 21.04], [2.16, 6.71, 20.85], [3.59, 8.1, 20.05], [3.59, 9.79, 19.5], [2.15, 1.24, 18.76], [2.15, 8.46, 18.5], [3.6, 9.91, 17.74], [3.59, 1.66, 17.29], [2.16, 4.32, 27.87], [0.73, 6.29, 27.64], [0.73, 2.83, 27.18], [0.73, 4.46, 26.43], [2.16, 5.93, 25.71], [2.16, 3.16, 25.48], [0.73, 4.54, 24.68], [0.73, 6.27, 24.14], [0.73, 2.71, 23.37], [2.16, 4.93, 23.16], [0.73, 6.34, 22.38], [2.16, 3.08, 21.82], [0.73, 4.48, 21.04], [0.73, 1.73, 20.85], [2.16, 3.13, 20.04], [2.16, 4.82, 19.49], [0.74, 6.22, 18.76], [0.73, 3.49, 18.5], [2.19, 4.92, 17.72], [2.18, 6.63, 17.27], [0.73, 9.29, 27.87], [5.03, 1.32, 27.64], [5.03, 7.8, 27.18], [5.03, 9.43, 26.43], [0.73, 0.96, 25.71], [0.73, 8.13, 25.48], [5.03, 9.52, 24.68], [5.03, 1.3, 24.14], [5.03, 7.68, 23.37], [0.73, 9.9, 23.16], [5.03, 1.37, 22.38], [0.73, 8.05, 21.82], [5.03, 9.46, 21.04], [5.03, 6.71, 20.85], [0.73, 8.1, 20.04], [0.73, 9.79, 19.49], [5.03, 1.25, 18.78], [5.04, 8.46, 18.52], [0.7, 9.89, 17.72], [0.71, 1.66, 17.27], [5.03, 4.32, 27.87], [3.6, 6.29, 27.64], [3.6, 2.83, 27.18], [3.6, 4.46, 26.43], [5.03, 5.93, 25.71], [5.03, 3.16, 25.48], [3.6, 4.54, 24.68], [3.6, 6.27, 24.14], [3.6, 2.71, 23.37], [5.03, 4.93, 23.16], [3.6, 6.34, 22.38], [5.03, 3.08, 21.82], [3.6, 4.48, 21.04], [3.6, 1.74, 20.85], [5.04, 3.13, 20.05], [5.04, 4.82, 19.5], [3.6, 6.22, 18.78], [3.59, 3.49, 18.52], [5.03, 4.94, 17.74], [5.04, 6.63, 17.29]], "largest_force_eV_per_A": 0.019}, "run_times": ["structure search with the learned potential PET-MAD and D3 (120 atoms): 260 s on 16 vCPUs (AMD EPYC).", "r²SCAN+rVV10 relaxation of a slab in our DFT code, 7 runs (40 to 120 atoms): 47 to 388 s each on 16 vCPUs (AMD EPYC, Intel Xeon).", "r²SCAN+rVV10 single point of a slab in our DFT code, 7 runs (40 to 120 atoms): 36 to 270 s each on 16 vCPUs (AMD EPYC, Intel Xeon)."]}